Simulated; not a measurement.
{"formula": "NbNiRuPt", "space_group": "Pmmm", "property": "Mössbauer parameters", "of": {"nucleus": "99Ru"}, "method": {"name": "r²SCAN", "program": "dft", "known_error": "In our tests its isomer shifts missed 11 measured ones by 0.06 mm/s on average, of a range of 1.9."}, "notes": ["The parameters are for atoms at rest. Velocities are for the γ ray of 89.4 keV. The coupling is eQVzz, for the excited level's tabulated quadrupole moment Q of +231 mb (Stone, IAEA, INDC(NDS)-0833, 2021).", "The hyperfine field rests on the calculated magnetic order, leaves out its orbital and dipolar parts, which can be as large, and isn't given as a value. In our tests on two oxides, with parallel spins, it was 0.9 and 2.9 times the measured one.", "The isomer shift is against Ru metal, from the density at the nucleus by a straight line that is fitted to the measured shifts of 11 sites. Four of those are complex ions, which we calculated in salts of our own choice. We haven't compared this nucleus's calculated couplings with measured ones.", "Spin–orbit coupling is left out, which can move the gradients at and beside Pt. In our tests it moved some heavy elements' by next to nothing, and Bi's in Bi₂Se₃ by over half.", "The gradients are those of the magnetic state, whose order, uneven filling of the orbitals or slight distortion can give a site a gradient or an asymmetry that the structure's symmetry forbids.", "Where the asymmetry is near 1, the signs and Vzz's axis say little.", "The remaining notes are on the crystal's structure and ground state.", "r²SCAN can give a metal moments that are too large, or that the real one lacks, and can choose the wrong order."], "values": {"sites": {"Ru": {"isomer_shift_mm_per_s": -0.14, "quadrupole_coupling_mm_per_s": -0.41, "Vzz_1e21_V_per_m2": -5.29, "asymmetry": 0.94, "Vzz_axis": "along c", "contact_hyperfine_field_T": null}}}, "structure": {"cell": {"a": 3.716, "b": 3.769, "c": 4.028}, "sites": [["Nb", "1a", 0, 0, 0], ["Ni", "1g", 0, 0.5, 0.5], ["Ru", "1f", 0.5, 0.5, 0], ["Pt", "1d", 0.5, 0, 0.5]], "relaxed_in": "r²SCAN", "starting_structure": "a calculated one from the Alexandria database"}, "ground_state": {"method": "r²SCAN", "program": "dft", "energy_above_hull_meV_per_atom": 17, "magnetic_order": "ferromagnetic"}, "notes_on_the_results": {"notes": ["At Ru the calculation gives a contact hyperfine field of −10.1 T, counted as positive along the crystal's net spin moment.", "By Löwdin's projections, Ru's d orbitals hold 7.41 electrons, and dxy + dx²−y² − (dxz + dyz)/2 − dz² is +0.04, with z along the axis of Vzz. These counts move charge from anions to cations, so they compare only between sites with like neighbours, and to about 0.03 electron. A positive imbalance makes Vzz more positive, but uneven p orbitals, which aren't counted, often outweigh it."]}, "run_times": {"this_property": ["r²SCAN single point with electric field gradients, 2 runs (4 atoms, spin-polarised): 58 s (6,600 k-points) and 2.5 min (17,556 k-points) on 16 vCPUs (AMD EPYC).", "r²SCAN single point (4 atoms, 4,050 k-points, spin-polarised): 44 s on 16 vCPUs (AMD EPYC).", "Together these used 66 vCPU-minutes."]}}